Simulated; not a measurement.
{"formula": "Pd8SnTe2", "space_group": "C2/m", "property": "band gap", "method": {"name": "HSE06, without phonons or spin–orbit coupling, but for the values that name the coupling", "program": "dft", "known_error": "In our tests HSE06 closed several narrow gaps, of up to 0.3 eV, and an optical one of 0.75 eV. A zero can also be false where the real crystal has a lower symmetry."}, "notes": ["The calculation keeps the crystal's symmetry, so it could miss a gap that needs orbitals or charges to order, or atoms to pair."], "structure": {"cell": {"a": 15.283, "b": 4.114, "c": 6.348, "beta": 108.93}, "sites": [["Pd", "4i", 0.0852, 0, 0.4505], ["Pd", "4i", 0.1774, 0, 0.9321], ["Pd", "4i", 0.3604, 0, 0.7998], ["Pd", "4i", 0.4633, 0, 0.2556], ["Sn", "2a", 0, 0, 0], ["Te", "4i", 0.3069, 0, 0.3401]], "relaxed_in": "r²SCAN", "starting_structure": "a calculated one from the Alexandria database"}, "values": {"band_gap_eV": 0.0, "band_gap_with_spin_orbit_eV": 0.0}, "ground_state": {"method": "r²SCAN", "program": "dft", "energy_above_hull_meV_per_atom": 15, "band_gap_eV": 0.0, "band_gap_with_spin_orbit_eV": 0.0, "magnetic_order": "none"}, "notes_on_the_results": {"notes": ["When HSE06 is made self-consistent with spin–orbit coupling, there is still no gap."]}, "run_times": {"this_property": ["HSE06 single point with band energies (11 atoms, 100 k-points, bands at 9 k-points): 51 s on 16 vCPUs (Intel Xeon).", "HSE06 single point (11 atoms, 100 k-points): 29 s on 16 vCPUs (AMD EPYC).", "r²SCAN+SOC single point with band energies (11 atoms, 160 k-points, with a search for the band edges over many further k-points): 27 s on 16 vCPUs (AMD EPYC).", "HSE06+SOC single point with band energies (11 atoms, 100 k-points, bands at 3 k-points): 3.4 min on 32 vCPUs (AMD EPYC).", "Together these used 2.3 vCPU-hours."]}}